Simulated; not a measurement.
{"material": "amorphous SiO₂/largely crystalline HfO₂ with an oxide layer of 50% Ca and 50% Po", "family": "dipole layers between amorphous silica and largely crystalline hafnia", "design": {"dopant": "Ca", "codopant": "Po", "share": 50}, "added_cations_1e14_per_cm2": {"Ca": 3.63, "Po": 3.63}, "method": "Learned potentials made this structure. NEP89 quenched the two films, and PET-MAD relaxed them, and then, with every mass set to 25 u, melted the middle of the stack at 5000 K, held it at 3200 K for 4.5 ps, cooled it to 1400 K in 9 ps and then to 100 K, and relaxed it. r²SCAN at 500 eV (PAW, Γ point, dipole correction) then relaxed it for up to 12 steps, towards 0.12 eV/Å. Atoms tagged 0 stayed where the potentials put them, and those tagged 2 moved as one body. The undoped stacks' and crystalline oxides' values were calculated beforehand in the DFT code, with the same PAW files. A threshold shift is the vacuum step of a blank, which is the same stack with a layer of HfO₂, less this stack's.", "check_against_measurements": "This method missed its check: for six elements, differences between mean shifts were 0.32 V off, where 0.25 was allowed and predicting no change gives 0.44. That supports a large change's direction, and not its size. The other quantities are unchecked. No measured shift was compared for Ca. No measured shift was compared for Po.", "limits": "There is no silicon channel, gate metal or fixed charge, and the layer was put at the interface by hand. The potentials have no explicit long-range electrostatics. PET-MAD's energies favour large dipoles more than r²SCAN's do, so it probably exaggerates differences between layers. The slab's free faces can set its gap. The melt's height is fixed by an assumed volume for each oxide, which the added thickness mostly repeats.", "note": "This is one small glass. Its step scatters from glass to glass by 0.6 to 1.2 V, depending on the layer, so only the mean of many is a prediction. A state's shares are as the DFT code divides it among the atoms, and another division would give other shares.", "zero_of_the_shifts": "The blank only adds HfO₂ to HfO₂, which should shift nothing, yet its vacuum step lies 0.26 ± 0.05 V from that of the stack with no layer, for an unknown cause. So the zero of these shifts is unsure by about that much, and those from the blank were mostly more negative than the measured ones.", "threshold_shift_of_all_cells_V": {"mean": -0.968, "standard_error": 0.074, "cells": 127, "mean_from_the_stack_with_no_layer": -0.707}, "r2SCAN": {"vacuum_step_hafnia_less_silica_eV": -1.284, "slab_gap_eV": 3.032, "highest_filled_state_shares": {"O": 0.94, "Si": 0.04, "Hf": 0.0, "Ca": 0.02, "Po": 0.0}, "lowest_empty_state_shares": {"O": 0.49, "Si": 0.02, "Hf": 0.01, "Ca": 0.02, "Po": 0.46}, "threshold_shift_V": 0.018, "largest_force_left_eV_per_angstrom": 0.094, "dopants": {"Ca": {"effective_coordination_number": 5.32, "oxygen_bond_angstrom": 2.351, "share_of_its_oxygens_on_Si": 0.5, "share_of_its_oxygens_on_Hf": 0.4}, "Po": {"effective_coordination_number": 4.67, "oxygen_bond_angstrom": 2.146, "share_of_its_oxygens_on_Si": 0.61, "share_of_its_oxygens_on_Hf": 0.33}}, "Si_O_Si_bridges": 40, "oxygens_on_one_Si": 16, "O_O_bonds": 0}, "structure_from_the_learned_potentials": {"cell_angstrom": [10.5, 10.5, 29.0], "elements": "O O Si O O O O O O Si Si O Si Si Si O O O Si O O O Si O O O Si Si O O Si O O O Si O Si O O Si O O O O O Si O Si O Si Si O O Si Si Si O O O O O Si O O O O Si Si O O O O Hf O O Hf Hf O O Hf O O O Hf O O O O O O O O O Hf O O O Hf Hf O O Hf O Hf O O Hf O Hf O Hf O O O Hf O Hf Hf O O O O O Hf Hf O Hf Hf Hf Hf O O O O O O Hf O O O O Hf O O O Ca O Ca Po O O Ca O Po Po O O O O Po O O O Ca", "tags": "01111011100000101111101111100001011011100010001001100011011011101101010121122121111122211211222211222111122221212111122222112112111111221122222211111111111111111111", "positions_angstrom": [[4.499, 5.243, 8.009], [2.15, 2.783, 9.484], [6.375, 4.753, 11.53], [7.315, 9.726, 18.131], [9.115, 1.3, 14.371], [5.368, 9.921, 7.839], [6.15, 5.313, 13.03], [10.071, 2.513, 9.673], [9.054, 8.809, 12.827], [0.792, 3.009, 8.66], [7.914, 2.068, 6.385], [8.447, 5.785, 8.519], [2.76, 0.124, 5.645], [0.438, 2.083, 5.875], [7.783, 6.597, 9.75], [2.792, 8.955, 5.232], [8.732, 7.818, 10.297], [9.798, 10.306, 10.664], [9.133, 8.381, 14.44], [4.919, 8.755, 11.764], [8.995, 9.49, 15.653], [0.823, 3.657, 5.49], [3.581, 8.456, 10.828], [6.376, 3.138, 11.521], [7.262, 9.738, 11.158], [5.468, 0.839, 12.269], [2.181, 2.799, 11.115], [3.788, 9.513, 8.033], [1.086, 4.467, 7.941], [6.609, 2.054, 5.38], [2.963, 7.455, 6.062], [3.735, 7.056, 10.014], [4.731, 3.863, 5.755], [3.77, 2.447, 11.378], [4.864, 6.102, 9.379], [4.02, 1.155, 5.226], [0.8, 3.719, 15.555], [3.655, 2.351, 18.092], [6.513, 9.582, 13.739], [8.201, 5.135, 7.062], [9.337, 1.757, 5.632], [6.716, 5.608, 6.493], [8.856, 1.812, 11.914], [8.079, 3.522, 7.089], [2.84, 0.066, 7.264], [6.01, 0.874, 8.255], [9.034, 4.002, 13.321], [5.057, 2.26, 5.913], [9.622, 5.495, 6.291], [8.594, 2.513, 13.371], [5.293, 1.976, 11.155], [3.342, 8.028, 7.539], [1.396, 0.926, 5.185], [5.08, 5.308, 6.48], [10.097, 1.427, 10.94], [7.248, 6.735, 16.184], [7.493, 1.018, 7.576], [1.121, 1.541, 11.544], [2.329, 8.39, 11.834], [1.676, 6.366, 6.079], [5.14, 5.017, 10.528], [6.05, 9.858, 12.197], [8.046, 7.221, 14.851], [4.261, 6.503, 5.682], [3.489, 9.577, 9.642], [6.267, 6.983, 9.267], [0.707, 5.04, 6.429], [8.769, 9.179, 11.248], [0.707, 1.94, 7.457], [7.022, 2.494, 14.068], [5.08, 1.998, 7.526], [5.814, 1.266, 9.794], [9.087, 4.648, 22.276], [5.497, 10.117, 19.997], [1.483, 10.137, 15.834], [3.835, 2.061, 23.382], [7.335, 2.062, 23.384], [2.729, 7.836, 14.797], [5.584, 6.01, 23.757], [1.995, 8.874, 18.581], [5.941, 7.65, 16.507], [3.911, 4.901, 18.228], [9.043, 7.423, 19.86], [9.121, 8.739, 18.383], [0.331, 8.785, 22.0], [9.088, 3.206, 23.806], [3.835, 8.784, 21.997], [5.589, 4.942, 20.15], [7.704, 5.511, 10.968], [3.839, 6.062, 21.798], [7.925, 1.8, 17.746], [0.128, 7.735, 14.462], [7.329, 8.783, 21.999], [9.08, 9.897, 22.283], [7.333, 6.064, 21.798], [9.08, 0.762, 23.756], [2.13, 4.965, 20.137], [0.318, 6.263, 19.703], [5.583, 9.9, 22.286], [7.339, 3.534, 21.99], [2.084, 3.203, 23.8], [0.344, 1.04, 19.749], [9.822, 3.435, 16.262], [5.458, 3.561, 18.216], [0.428, 7.595, 17.982], [0.335, 6.064, 21.797], [5.588, 4.65, 22.275], [5.584, 0.765, 23.763], [0.332, 7.307, 23.386], [9.039, 10.086, 20.093], [3.833, 7.308, 23.386], [3.604, 7.713, 18.029], [9.079, 8.452, 23.811], [5.162, 10.0, 16.193], [9.176, 3.464, 18.293], [5.764, 7.366, 19.389], [7.379, 6.032, 19.622], [0.333, 2.061, 23.38], [2.083, 6.008, 23.753], [3.837, 3.532, 21.988], [2.083, 0.762, 23.753], [0.331, 0.813, 21.797], [3.585, 10.236, 18.164], [7.434, 0.879, 19.524], [7.33, 7.308, 23.387], [0.311, 4.861, 18.3], [2.09, 3.66, 18.536], [2.083, 9.895, 22.281], [3.816, 1.066, 19.7], [3.906, 6.324, 19.645], [9.098, 4.888, 20.131], [9.108, 2.159, 19.914], [2.094, 2.18, 20.071], [2.049, 10.15, 20.176], [3.841, 0.813, 21.799], [2.083, 8.451, 23.809], [5.322, 8.975, 18.151], [0.237, 10.086, 18.26], [7.33, 0.814, 21.8], [0.335, 3.533, 21.986], [5.58, 8.455, 23.815], [2.087, 4.647, 22.275], [9.084, 6.01, 23.755], [5.586, 3.208, 23.801], [1.257, 2.179, 15.086], [3.373, 1.064, 16.105], [7.331, 4.437, 18.312], [1.355, 6.499, 16.042], [5.712, 3.967, 14.6], [2.062, 7.451, 19.993], [0.784, 4.967, 14.585], [0.074, 5.322, 12.586], [6.666, 5.224, 15.88], [10.348, 0.939, 16.061], [1.724, 9.267, 13.743], [0.528, 2.26, 18.136], [1.661, 4.138, 11.744], [5.562, 2.726, 16.344], [2.045, 4.113, 16.542], [4.854, 8.598, 14.706], [3.619, 10.192, 14.07], [5.708, 2.117, 19.585], [8.1, 6.912, 17.569], [7.106, 0.748, 15.744]]}, "structure_after_r2SCAN": {"cell_angstrom": [10.5, 10.5, 29.0], "elements": "O O Si O O O O O O Si Si O Si Si Si O O O Si O O O Si O O O Si Si O O Si O O O Si O Si O O Si O O O O O Si O Si O Si Si O O Si Si Si O O O O O Si O O O O Si Si O O O O Hf O O Hf Hf O O Hf O O O Hf O O O O O O O O O Hf O O O Hf Hf O O Hf O Hf O O Hf O Hf O Hf O O O Hf O Hf Hf O O O O O Hf Hf O Hf Hf Hf Hf O O O O O O Hf O O O O Hf O O O Ca O Ca Po O O Ca O Po Po O O O O Po O O O Ca", "tags": "01111011100000101111101111100001011011100010001001100011011011101101010121122121111122211211222211222111122221212111122222112112111111221122222211111111111111111111", "positions_angstrom": [[4.499, 5.243, 8.009], [2.177, 2.765, 9.444], [6.345, 4.677, 11.585], [7.555, 9.157, 18.032], [9.398, 0.935, 14.345], [5.368, 9.921, 7.839], [6.088, 5.179, 13.093], [10.112, 2.434, 9.684], [9.248, 8.597, 12.798], [0.792, 3.009, 8.66], [7.914, 2.068, 6.385], [8.447, 5.785, 8.519], [2.76, 0.124, 5.645], [0.438, 2.083, 5.875], [7.793, 6.51, 9.794], [2.792, 8.955, 5.232], [8.776, 7.7, 10.317], [9.944, 10.15, 10.624], [9.354, 7.985, 14.344], [5.052, 8.626, 11.665], [9.27, 9.029, 15.606], [0.823, 3.657, 5.49], [3.662, 8.383, 10.791], [6.365, 3.048, 11.647], [7.421, 9.688, 11.18], [5.523, 0.693, 12.261], [2.245, 2.71, 11.071], [3.788, 9.513, 8.033], [1.086, 4.467, 7.941], [6.609, 2.054, 5.38], [2.963, 7.455, 6.062], [3.749, 6.982, 9.988], [4.731, 3.863, 5.755], [3.809, 2.301, 11.348], [4.888, 6.026, 9.397], [4.02, 1.155, 5.226], [1.088, 3.205, 15.488], [3.926, 1.8, 18.05], [6.636, 9.358, 13.67], [8.201, 5.135, 7.062], [9.337, 1.757, 5.632], [6.716, 5.608, 6.493], [8.99, 1.601, 11.905], [8.079, 3.522, 7.089], [2.84, 0.066, 7.264], [6.01, 0.874, 8.255], [9.19, 3.703, 13.431], [5.057, 2.26, 5.913], [9.622, 5.495, 6.291], [8.832, 2.186, 13.418], [5.338, 1.869, 11.181], [3.342, 8.028, 7.539], [1.396, 0.926, 5.185], [5.08, 5.308, 6.48], [10.207, 1.281, 10.892], [7.482, 6.244, 16.016], [7.493, 1.018, 7.576], [1.223, 1.431, 11.48], [2.44, 8.291, 11.822], [1.676, 6.366, 6.079], [5.15, 4.911, 10.526], [6.155, 9.731, 12.158], [8.196, 6.866, 14.676], [4.261, 6.503, 5.682], [3.523, 9.541, 9.648], [6.28, 6.916, 9.329], [0.707, 5.04, 6.429], [8.903, 9.053, 11.247], [0.707, 1.94, 7.457], [7.265, 2.072, 14.052], [5.08, 1.998, 7.526], [5.888, 1.238, 9.802], [9.337, 4.042, 22.174], [5.747, 9.522, 19.9], [1.784, 9.662, 15.894], [4.086, 1.455, 23.28], [7.586, 1.456, 23.282], [2.983, 7.394, 14.689], [5.835, 5.404, 23.655], [2.242, 8.326, 18.456], [6.104, 7.048, 16.345], [4.16, 4.347, 18.143], [9.278, 6.836, 19.719], [9.363, 8.172, 18.242], [0.582, 8.178, 21.898], [9.338, 2.599, 23.704], [4.085, 8.177, 21.895], [5.84, 4.347, 20.044], [7.686, 5.409, 11.001], [4.09, 5.456, 21.696], [8.211, 1.23, 17.638], [0.312, 7.249, 14.303], [7.58, 8.176, 21.897], [9.33, 9.29, 22.181], [7.584, 5.457, 21.696], [9.331, 0.156, 23.654], [2.394, 4.397, 20.05], [0.565, 5.705, 19.611], [5.833, 9.294, 22.184], [7.59, 2.927, 21.888], [2.335, 2.597, 23.698], [0.592, 0.454, 19.663], [10.119, 2.902, 16.206], [5.7, 3.008, 18.166], [0.684, 7.025, 17.863], [0.586, 5.458, 21.695], [5.838, 4.044, 22.173], [5.834, 0.159, 23.661], [0.582, 6.701, 23.284], [9.286, 9.498, 19.994], [4.084, 6.702, 23.284], [3.844, 7.144, 17.926], [9.33, 7.845, 23.709], [5.449, 9.458, 16.127], [9.409, 2.921, 18.227], [6.015, 6.775, 19.266], [7.622, 5.466, 19.531], [0.584, 1.454, 23.278], [2.333, 5.402, 23.651], [4.088, 2.926, 21.886], [2.334, 0.155, 23.651], [0.582, 0.207, 21.695], [3.849, 9.675, 18.072], [7.69, 0.283, 19.429], [7.58, 6.701, 23.285], [0.565, 4.268, 18.257], [2.35, 3.095, 18.467], [2.333, 9.289, 22.179], [4.076, 0.476, 19.619], [4.143, 5.76, 19.55], [9.331, 4.304, 20.03], [9.369, 1.588, 19.815], [2.331, 1.602, 19.983], [2.299, 9.566, 20.067], [4.091, 0.207, 21.697], [2.333, 7.845, 23.707], [5.568, 8.396, 18.035], [0.458, 9.527, 18.165], [7.581, 0.207, 21.698], [0.586, 2.927, 21.884], [5.831, 7.848, 23.713], [2.337, 4.041, 22.173], [9.334, 5.404, 23.653], [5.836, 2.601, 23.699], [1.542, 1.665, 15.017], [3.688, 0.606, 16.05], [7.582, 3.894, 18.197], [1.664, 6.016, 15.939], [5.956, 3.534, 14.522], [2.3, 6.887, 19.875], [1.079, 4.471, 14.544], [0.162, 5.107, 12.7], [7.084, 4.685, 15.711], [10.622, 0.504, 16.057], [1.954, 8.906, 13.797], [0.805, 1.653, 18.012], [1.758, 4.044, 11.73], [5.73, 2.279, 16.24], [2.321, 3.587, 16.487], [5.115, 8.166, 14.567], [3.847, 9.774, 14.049], [5.984, 1.519, 19.487], [8.356, 6.42, 17.381], [7.376, 0.266, 15.629]]}, "run_times": ["melt and quench of 2 cells with the learned potential PET-MAD, 64 runs (164 atoms): 1,978 to 8,835 s each on 4 vCPUs (AMD EPYC, Intel Xeon).", "r²SCAN relaxation, 127 runs (164 atoms): 495 to 2,556 s each on 16 vCPUs (AMD EPYC, Intel Xeon).", "HSE06 single point, 4 runs (164 atoms): 1,406 to 2,789 s each on 16 vCPUs (Intel Xeon)."]}